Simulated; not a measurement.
{"material": "Cr(110) on Ca-ended CaSnO₃(010) (orthorhombic perovskite structure)", "family": "metal films on oxides and halides", "design": {"metal": "Cr(110)", "substrate": "CaSnO3(010):Ca"}, "interface": "Cr(110) on Ca-ended CaSnO₃(010) (orthorhombic perovskite structure)", "metal_structure": "bcc", "model": "A clean film on a clean face, at 0 K. It is strained to a common cell with at least six of its atoms to a layer, and never to a smaller one or a multiple of that, even where the two lattices match, so it usually meets the face at many different sites. The work of adhesion is the work to part them, or twice the metal's surface energy if that is less. The contact angle follows from it by the Young–Dupré equation.", "method": "r²SCAN+rVV10 with PAW at 450 eV, in our DFT code. The learned potential PET-MAD searched for the face's reconstruction and the film's placing, and DFT relaxed the lowest that it found, with the ceramic's lower half held and the film's outer layers rigid. There is no dipole correction. Each material's crystal and surface energy, and an insulator's band edges, were calculated once beforehand, and aren't among this design's timed runs.", "check_against_measurements": {"summary": "The work of adhesion was compared with published wetting, mostly read at second hand (Harding 1970, Ogino 1973, Li 1992, Gladkikh 2015, and others). Nearly all is of liquid drops, whose works were divided by 0.78, the median ratio of the liquids' measured tensions to the calculated surface energies. On 46 pairs, changes were 0.73 J/m² off, against 0.84 for predicting none, but changes of substrate alone were no better than predicting none, and Fe, Co and Ni on silica came out about 1 J/m² too low. So the least change is supported only for a change of metal. A single contact angle, fitted to all pairs, does better, at 0.60. Pairs that reacted in the laboratory were left out, though some are allowed here, such as Ti on MgO. The angle was not scored, and the height and the barrier are unchecked. Three pairs that were found later, on Y₂O₃ and BaTiO₃, were missed by 0.4 to 0.6 J/m², and leave those figures nearly as they are. Only 16 of the listed crystals were compared, so the rest are unchecked, as are films of Sb, Bi and compounds.", "properties": {"work of adhesion": {"bar": "missed, with an error in a change of 0.73 J/m² where at most 0.45 was allowed, and 73% of signs right where 80% were needed", "least_change_taken_as_resolved": "0.8 J/m²"}}, "failed": {"a work of adhesion's change between two substrates": "an error in a change of 0.68 J/m², against a bar of 0.45 and 0.60 for predicting no change"}}, "warnings": ["This face's ending names its highest atoms, or an ionic crystal's highest cation, which needn't make up its whole outer plane.", "A barrier below about 1 eV may be no barrier at all, since r²SCAN's Fermi level stops near its own conduction edge, which lies up to 0.8 eV below HSE06's.", "This method makes chromium far too magnetic, with 2.4 to 2.8 μB inside test films and a lattice constant of 2.945 Å in our DFT code, and 2.7 μB and 2.950 Å for the crystal in VASP, against a measured 0.62 μB and 2.884 Å (as quoted by Harris-Lee et al. 2021, arXiv:2103.02532). Held nonmagnetic, in cells of other strains, its surface energy was a quarter higher, and its work to part about 0.1 J/m² higher on three oxides and 1.0 higher on one nitride. So its values needn't be real chromium's.", "The pair was screened for reactions by a potential with no spin, which can miss this metal's."], "caution": "Some of these results are doubtful; see the notes after them.", "work_of_adhesion_J_per_m2": 1.32, "work_to_part_J_per_m2": 1.32, "work_to_part_before_sides_relax_J_per_m2": 3.07, "work_to_part_by_PET_MAD_J_per_m2": 1.34, "given_back_as_sides_relax_J_per_m2": {"film": 0.42, "ceramic": 1.32}, "contact_angle_degrees": 125, "metal_surface_energy_J_per_m2": 3.13, "ceramic_surface_energy_mean_of_both_faces_J_per_m2": 1.57, "first_layer_above_highest_ceramic_atom_angstrom": 1.33, "first_layer_to_nearest_ceramic_atom": {"Cr–Ca": {"least_angstrom": 2.85, "mean_angstrom": 3.11, "film_atoms": 16, "film_atoms_near_the_least": 12, "near_means_within_angstrom": 0.35}, "Cr–O": {"least_angstrom": 2.01, "mean_angstrom": 2.66, "film_atoms": 16, "film_atoms_near_the_least": 8, "near_means_within_angstrom": 0.35}, "Cr–Sn": {"least_angstrom": 3.94, "mean_angstrom": 4.7, "film_atoms": 16, "film_atoms_near_the_least": 4, "near_means_within_angstrom": 0.35}}, "in_the_top_angstrom_of_a_cell_of_the_bare_face": "2 O and 2 Ca", "area_angstrom2": 93.5, "film_principal_strains": [-0.01, -0.0373], "angle_as_laid_between_film_shortest_in_plane_bond_and_face_shortest_repeat_degrees": 34.5, "k_mesh": [5, 2, 1], "electron_barrier_with_HSE06_edges_eV": -0.04, "ceramic_HSE06_gap_on_its_mesh_eV": 4.28, "barrier_range_over_the_middle_atoms_eV": 0.82, "barrier_definition": "The bulk's HSE06 conduction edge, lined up on the electrostatic potential at the slab's middle atoms, less the slab's r²SCAN+rVV10 Fermi level. The range is the span of those atoms' line-ups. That span is between single sites of a thin, relaxed slab, and isn't the mean's error. In 173 test designs the innermost atoms alone moved the mean by at most about 0.25 eV.", "bulk_HSE06_and_r2SCAN_edges_seconds_on_16_CPUs": 194, "crystals": ["CaSnO₃ is indexed in Pnma, with a = 5.670 Å, b = 7.870 Å, c = 5.498 Å, as DFT relaxed it. It started from the Crystallography Open Database's entry 9015404, which PET-MAD relaxed first."], "structure_relaxed_by_PET_MAD": {"cell_angstrom": [[0.0, 5.67, 0.0], [-16.493, 0.0, 0.0], [0.0, 0.0, 33.728]], "elements": ["Ca", "Ca", "Ca", "Ca", "Ca", "Ca", "O", "O", "O", "O", "O", "O", "O", "O", "O", "O", "O", "O", "Sn", "Sn", "Sn", "Sn", "Sn", "Sn", "O", "O", "O", "O", "O", "O", "Ca", "Ca", "Ca", "Ca", "Ca", "Ca", "O", "O", "O", "O", "O", "O", "O", "O", "O", "O", "O", "O", "Sn", "Sn", "Sn", "Sn", "Sn", "Sn", "O", "O", "O", "O", "O", "O", "Ca", "Ca", "Ca", "Ca", "Ca", "Ca", "O", "O", "O", "O", "O", "O", "O", "O", "O", "O", "O", "O", "Sn", "Sn", "Sn", "Sn", "Sn", "Sn", "O", "O", "O", "O", "O", "O", "Ca", "Ca", "Ca", "Ca", "Ca", "Ca", "O", "O", "O", "O", "O", "O", "O", "O", "O", "O", "O", "O", "Sn", "Sn", "Sn", "Sn", "Sn", "Sn", "O", "O", "O", "O", "O", "O", "Cr", "Cr", "Cr", "Cr", "Cr", "Cr", "Cr", "Cr", "Cr", "Cr", "Cr", "Cr", "Cr", "Cr", "Cr", "Cr", "Cr", "Cr", "Cr", "Cr", "Cr", "Cr", "Cr", "Cr", "Cr", "Cr", "Cr", "Cr", "Cr", "Cr", "Cr", "Cr", "Cr", "Cr", "Cr", "Cr", "Cr", "Cr", "Cr", "Cr", "Cr", "Cr", "Cr", "Cr", "Cr", "Cr", "Cr", "Cr", "Cr", "Cr", "Cr", "Cr", "Cr", "Cr", "Cr", "Cr", "Cr", "Cr", "Cr", "Cr", "Cr", "Cr", "Cr", "Cr"], "positions_angstrom": [[-8.268, 5.308, 19.642], [-2.7, 5.556, 19.569], [-13.73, 5.454, 19.616], [-10.997, 2.597, 19.624], [-5.545, 2.723, 19.571], [0.022, 2.479, 19.639], [-7.844, 2.915, 19.893], [-2.164, 3.241, 19.847], [-13.013, 3.636, 20.837], [-6.082, 0.405, 19.846], [-0.398, 0.08, 19.893], [-11.718, 0.731, 20.82], [-9.377, 1.18, 18.312], [-3.91, 1.332, 18.286], [-14.85, 1.219, 18.264], [-9.894, 4.049, 18.271], [-4.336, 4.168, 18.284], [-15.358, 4.02, 18.312], [-8.28, 2.834, 17.798], [-2.752, 2.934, 17.807], [-13.806, 2.881, 17.628], [-10.93, 5.711, 17.626], [-5.497, 5.771, 17.807], [-16.46, 5.67, 17.796], [-7.18, 4.589, 17.528], [-1.683, 4.628, 17.378], [-12.713, 4.668, 17.509], [-6.563, 1.795, 17.379], [-1.068, 1.754, 17.53], [-12.022, 1.83, 17.522], [-8.096, 0.294, 15.731], [-2.707, 0.305, 15.712], [-13.724, 0.265, 15.663], [-5.539, 3.143, 15.714], [-0.148, 3.131, 15.733], [-11.017, 3.101, 15.667], [-8.795, 2.606, 15.813], [-3.262, 2.653, 15.821], [-14.373, 2.592, 15.733], [-10.362, 5.425, 15.732], [-4.985, 5.49, 15.822], [-15.946, 5.443, 15.811], [-6.596, 1.663, 14.258], [-1.105, 1.656, 14.266], [-12.119, 1.623, 14.291], [-7.14, 4.489, 14.267], [-1.649, 4.497, 14.258], [-12.618, 4.457, 14.291], [-10.996, -0.026, 13.747], [-5.506, -0.012, 13.768], [-16.507, -0.02, 13.766], [-8.233, 2.814, 13.766], [-2.741, 2.823, 13.767], [-13.743, 2.809, 13.747], [-9.936, 3.913, 13.417], [-4.438, 3.932, 13.442], [-15.42, 3.941, 13.408], [-9.316, 1.104, 13.409], [-3.806, 1.095, 13.442], [-14.801, 1.077, 13.418], [-8.324, 5.364, 11.799], [-2.827, 5.364, 11.799], [-13.822, 5.364, 11.799], [-10.917, 2.528, 11.799], [-5.42, 2.528, 11.799], [-16.415, 2.528, 11.799], [-7.674, 3.053, 11.799], [-2.176, 3.053, 11.799], [-13.171, 3.053, 11.799], [-6.07, 0.218, 11.799], [-0.573, 0.218, 11.799], [-11.568, 0.218, 11.799], [-9.342, 1.143, 10.271], [-3.844, 1.143, 10.271], [-14.84, 1.143, 10.271], [-9.901, 3.978, 10.271], [-4.403, 3.978, 10.271], [-15.398, 3.978, 10.271], [-8.247, 2.826, 9.84], [-2.749, 2.826, 9.84], [-13.744, 2.826, 9.84], [-10.996, 5.661, 9.84], [-5.498, 5.661, 9.84], [-0.001, 5.661, 9.84], [-7.147, 4.507, 9.361], [-1.65, 4.507, 9.361], [-12.645, 4.507, 9.361], [-6.598, 1.672, 9.36], [-1.101, 1.672, 9.36], [-12.096, 1.672, 9.36], [-8.132, 0.289, 7.794], [-2.634, 0.289, 7.794], [-13.629, 0.289, 7.794], [-5.614, 3.124, 7.794], [-0.117, 3.124, 7.794], [-11.112, 3.124, 7.794], [-8.832, 2.62, 7.878], [-3.335, 2.62, 7.878], [-14.33, 2.62, 7.878], [-10.412, 5.455, 7.878], [-4.914, 5.455, 7.878], [-15.909, 5.455, 7.878], [-6.672, 1.606, 6.255], [-1.174, 1.606, 6.255], [-12.169, 1.606, 6.255], [-7.075, 4.441, 6.255], [-1.578, 4.441, 6.255], [-12.573, 4.441, 6.255], [-10.898, 0.029, 5.933], [-5.401, 0.029, 5.933], [-16.396, 0.029, 5.933], [-8.346, 2.864, 5.933], [-2.848, 2.864, 5.933], [-13.843, 2.864, 5.933], [-9.98, 3.944, 5.5], [-4.482, 3.944, 5.5], [-15.477, 3.944, 5.5], [-9.265, 1.109, 5.5], [-3.767, 1.109, 5.5], [-14.762, 1.109, 5.5], [-12.442, 2.19, 22.138], [-8.274, 2.5, 21.731], [-4.102, 2.115, 22.296], [-16.452, 2.305, 22.447], [-12.289, 5.026, 22.16], [-8.293, 5.14, 22.448], [-4.141, 4.948, 22.294], [-16.463, 5.341, 21.727], [-14.432, 3.654, 22.22], [-10.102, 3.69, 22.358], [-6.205, 3.64, 22.389], [-2.362, 3.316, 21.695], [-14.638, 0.867, 22.354], [-10.307, 0.815, 22.215], [-5.882, 0.475, 21.692], [-2.045, 0.801, 22.388], [-14.394, 2.265, 24.187], [-10.296, 2.222, 24.148], [-6.223, 2.179, 24.134], [-2.074, 2.194, 24.186], [-14.448, 5.059, 24.149], [-10.344, 5.097, 24.194], [-6.172, 5.028, 24.185], [-2.027, 5.016, 24.135], [-12.361, 3.638, 24.179], [-8.229, 3.631, 24.207], [-4.09, 3.575, 24.195], [-16.514, 3.664, 24.18], [-12.381, 0.803, 24.171], [-8.229, 0.829, 24.179], [-4.158, 0.741, 24.197], [-16.511, 0.797, 24.208], [-12.372, 2.214, 26.145], [-8.249, 2.214, 26.145], [-4.126, 2.214, 26.145], [-16.495, 2.214, 26.145], [-12.372, 5.049, 26.145], [-8.249, 5.049, 26.145], [-4.126, 5.049, 26.145], [-16.495, 5.049, 26.145], [-14.434, 3.632, 26.145], [-10.31, 3.632, 26.145], [-6.187, 3.632, 26.145], [-2.064, 3.632, 26.145], [-14.434, 0.796, 26.145], [-10.31, 0.796, 26.145], [-6.187, 0.796, 26.145], [-2.064, 0.796, 26.145], [-14.434, 2.214, 28.228], [-10.31, 2.214, 28.228], [-6.187, 2.214, 28.228], [-2.064, 2.214, 28.228], [-14.434, 5.049, 28.228], [-10.31, 5.049, 28.228], [-6.187, 5.049, 28.228], [-2.064, 5.049, 28.228], [-12.372, 3.632, 28.228], [-8.249, 3.632, 28.228], [-4.126, 3.632, 28.228], [-16.495, 3.632, 28.228], [-12.372, 0.796, 28.228], [-8.249, 0.796, 28.228], [-4.126, 0.796, 28.228], [-16.495, 0.796, 28.228]]}, "structure_relaxed_by_DFT": {"cell_angstrom": [[0.0, 5.67, 0.0], [-16.493, 0.0, 0.0], [0.0, 0.0, 33.728]], "elements": ["Ca", "Ca", "Ca", "Ca", "Ca", "Ca", "O", "O", "O", "O", "O", "O", "O", "O", "O", "O", "O", "O", "Sn", "Sn", "Sn", "Sn", "Sn", "Sn", "O", "O", "O", "O", "O", "O", "Ca", "Ca", "Ca", "Ca", "Ca", "Ca", "O", "O", "O", "O", "O", "O", "O", "O", "O", "O", "O", "O", "Sn", "Sn", "Sn", "Sn", "Sn", "Sn", "O", "O", "O", "O", "O", "O", "Ca", "Ca", "Ca", "Ca", "Ca", "Ca", "O", "O", "O", "O", "O", "O", "O", "O", "O", "O", "O", "O", "Sn", "Sn", "Sn", "Sn", "Sn", "Sn", "O", "O", "O", "O", "O", "O", "Ca", "Ca", "Ca", "Ca", "Ca", "Ca", "O", "O", "O", "O", "O", "O", "O", "O", "O", "O", "O", "O", "Sn", "Sn", "Sn", "Sn", "Sn", "Sn", "O", "O", "O", "O", "O", "O", "Cr", "Cr", "Cr", "Cr", "Cr", "Cr", "Cr", "Cr", "Cr", "Cr", "Cr", "Cr", "Cr", "Cr", "Cr", "Cr", "Cr", "Cr", "Cr", "Cr", "Cr", "Cr", "Cr", "Cr", "Cr", "Cr", "Cr", "Cr", "Cr", "Cr", "Cr", "Cr", "Cr", "Cr", "Cr", "Cr", "Cr", "Cr", "Cr", "Cr", "Cr", "Cr", "Cr", "Cr", "Cr", "Cr", "Cr", "Cr", "Cr", "Cr", "Cr", "Cr", "Cr", "Cr", "Cr", "Cr", "Cr", "Cr", "Cr", "Cr", "Cr", "Cr", "Cr", "Cr"], "positions_angstrom": [[-8.228, 5.286, 19.568], [-2.766, 5.461, 19.513], [-13.736, 5.441, 19.539], [-11.009, 2.608, 19.54], [-5.487, 2.626, 19.514], [-0.019, 2.451, 19.563], [-7.747, 2.968, 19.766], [-2.183, 3.195, 19.722], [-13.036, 3.624, 20.803], [-6.068, 0.36, 19.723], [-0.509, 0.134, 19.77], [-11.708, 0.784, 20.79], [-9.347, 1.169, 18.244], [-3.872, 1.252, 18.153], [-14.868, 1.161, 18.156], [-9.88, 4.008, 18.161], [-4.381, 4.086, 18.153], [-15.403, 4.005, 18.234], [-8.229, 2.82, 17.752], [-2.741, 2.899, 17.752], [-13.812, 2.86, 17.641], [-10.914, 5.699, 17.608], [-5.509, 5.734, 17.753], [-16.517, 5.653, 17.753], [-7.174, 4.57, 17.369], [-1.694, 4.586, 17.257], [-12.682, 4.632, 17.458], [-6.561, 1.75, 17.258], [-1.078, 1.734, 17.369], [-12.032, 1.781, 17.453], [-8.097, 0.317, 15.709], [-2.704, 0.332, 15.706], [-13.717, 0.29, 15.7], [-5.543, 3.167, 15.706], [-0.139, 3.15, 15.715], [-11.027, 3.124, 15.694], [-8.805, 2.603, 15.763], [-3.284, 2.65, 15.758], [-14.36, 2.607, 15.714], [-10.358, 5.434, 15.699], [-4.966, 5.486, 15.758], [-15.939, 5.44, 15.761], [-6.582, 1.695, 14.201], [-1.088, 1.687, 14.21], [-12.106, 1.65, 14.264], [-7.157, 4.52, 14.209], [-1.665, 4.53, 14.201], [-12.63, 4.488, 14.265], [-10.994, -0.012, 13.747], [-5.499, 0.002, 13.759], [-16.497, -0.006, 13.763], [-8.243, 2.829, 13.762], [-2.746, 2.838, 13.76], [-13.744, 2.823, 13.752], [-9.934, 3.935, 13.375], [-4.432, 3.954, 13.385], [-15.411, 3.96, 13.361], [-9.327, 1.125, 13.359], [-3.814, 1.119, 13.385], [-14.803, 1.101, 13.38], [-8.324, 5.364, 11.799], [-2.827, 5.364, 11.799], [-13.822, 5.364, 11.799], [-10.917, 2.528, 11.799], [-5.42, 2.528, 11.799], [-16.415, 2.528, 11.799], [-7.674, 3.053, 11.799], [-2.176, 3.053, 11.799], [-13.171, 3.053, 11.799], [-6.07, 0.218, 11.799], [-0.573, 0.218, 11.799], [-11.568, 0.218, 11.799], [-9.342, 1.143, 10.271], [-3.844, 1.143, 10.271], [-14.84, 1.143, 10.271], [-9.901, 3.978, 10.271], [-4.403, 3.978, 10.271], [-15.398, 3.978, 10.271], [-8.247, 2.826, 9.84], [-2.749, 2.826, 9.84], [-13.744, 2.826, 9.84], [-10.996, 5.661, 9.84], [-5.498, 5.661, 9.84], [-0.001, 5.661, 9.84], [-7.147, 4.507, 9.361], [-1.65, 4.507, 9.361], [-12.645, 4.507, 9.361], [-6.598, 1.672, 9.36], [-1.101, 1.672, 9.36], [-12.096, 1.672, 9.36], [-8.132, 0.289, 7.794], [-2.634, 0.289, 7.794], [-13.629, 0.289, 7.794], [-5.614, 3.124, 7.794], [-0.117, 3.124, 7.794], [-11.112, 3.124, 7.794], [-8.832, 2.62, 7.878], [-3.335, 2.62, 7.878], [-14.33, 2.62, 7.878], [-10.412, 5.455, 7.878], [-4.914, 5.455, 7.878], [-15.909, 5.455, 7.878], [-6.672, 1.606, 6.255], [-1.174, 1.606, 6.255], [-12.169, 1.606, 6.255], [-7.075, 4.441, 6.255], [-1.578, 4.441, 6.255], [-12.573, 4.441, 6.255], [-10.898, 0.029, 5.933], [-5.401, 0.029, 5.933], [-16.396, 0.029, 5.933], [-8.346, 2.864, 5.933], [-2.848, 2.864, 5.933], [-13.843, 2.864, 5.933], [-9.98, 3.944, 5.5], [-4.482, 3.944, 5.5], [-15.477, 3.944, 5.5], [-9.265, 1.109, 5.5], [-3.767, 1.109, 5.5], [-14.762, 1.109, 5.5], [-12.419, 2.176, 22.102], [-8.217, 2.328, 21.664], [-4.151, 2.103, 22.32], [-16.529, 2.274, 22.411], [-12.326, 5.014, 22.107], [-8.216, 5.108, 22.411], [-4.101, 4.938, 22.32], [-16.528, 5.164, 21.663], [-14.52, 3.642, 22.163], [-10.212, 3.661, 22.341], [-6.175, 3.58, 22.334], [-2.162, 3.449, 21.736], [-14.533, 0.827, 22.342], [-10.226, 0.805, 22.159], [-6.09, 0.614, 21.738], [-2.078, 0.745, 22.334], [-14.419, 2.219, 24.35], [-10.31, 2.192, 24.304], [-6.212, 2.164, 24.323], [-2.074, 2.19, 24.363], [-14.434, 5.028, 24.305], [-10.325, 5.054, 24.35], [-6.178, 5.025, 24.363], [-2.04, 4.999, 24.323], [-12.379, 3.614, 24.329], [-8.239, 3.608, 24.371], [-4.113, 3.58, 24.36], [-16.506, 3.646, 24.323], [-12.365, 0.779, 24.329], [-8.238, 0.81, 24.322], [-4.139, 0.745, 24.36], [-16.506, 0.773, 24.371], [-12.372, 2.194, 26.447], [-8.249, 2.194, 26.447], [-4.126, 2.194, 26.447], [-16.495, 2.194, 26.447], [-12.372, 5.029, 26.447], [-8.249, 5.029, 26.447], [-4.126, 5.029, 26.447], [-16.495, 5.029, 26.447], [-14.434, 3.611, 26.447], [-10.311, 3.611, 26.447], [-6.187, 3.611, 26.447], [-2.064, 3.611, 26.447], [-14.434, 0.776, 26.447], [-10.311, 0.776, 26.447], [-6.187, 0.776, 26.447], [-2.064, 0.776, 26.447], [-14.434, 2.194, 28.529], [-10.311, 2.194, 28.529], [-6.187, 2.194, 28.529], [-2.064, 2.194, 28.529], [-14.434, 5.029, 28.529], [-10.311, 5.029, 28.529], [-6.187, 5.029, 28.529], [-2.064, 5.029, 28.529], [-12.372, 3.611, 28.529], [-8.249, 3.611, 28.529], [-4.126, 3.611, 28.529], [-16.495, 3.611, 28.529], [-12.372, 0.776, 28.529], [-8.249, 0.776, 28.529], [-4.126, 0.776, 28.529], [-16.495, 0.776, 28.529]]}, "notes_on_the_results": {"known_limit": "The size of a negative barrier is unsure. Such a value says only that this method finds no barrier, with r²SCAN+rVV10's Fermi level above even HSE06's bulk conduction edge. Electrons can then enter the ceramic and bend its bands over 1 to 3 nm, so the value depends on the depth at which it's read, which here is the middle of a thin slab. On TiO₂ and titanates, and less so on NaTaO₃ and WO₃, a negative value may come more from the line-up than from bending, as it depends on which atoms place the edge. Which atoms place the edge correctly wasn't established.", "warnings": ["The ceramic's top, from which the height is taken, is at its highest O, and 1.13 Å above the bare face's. Of the atoms in its outer 1 Å, 3 of 6 O have risen by 0.10 to 1.13 Å. The rest have kept their heights within 0.1 Å."]}, "run_times": ["search of a film's placings with PET-MAD (184 atoms): 200 s on 16 vCPUs (Intel Xeon).", "r²SCAN+rVV10 relaxation of a slab in our DFT code (184 atoms): 2,063 s on 60 vCPUs (Intel Xeon).", "r²SCAN+rVV10 relaxation of a slab in our DFT code, 6 runs (64 to 120 atoms): 51 to 1,744 s each on 16 vCPUs (AMD EPYC, Intel Xeon).", "r²SCAN+rVV10 levels of a slab in our DFT code (184 atoms): 317 s on 60 vCPUs (Intel Xeon)."]}